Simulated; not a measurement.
{"formula": "TiWN2", "space_group": "P4/mmm", "property": "vacancy", "of": {"defect": "N vacancy", "charge": 0}, "method": {"name": "r²SCAN supercell, relaxed in a fixed cell", "program": "dft", "known_error": "In 25 pure metals the vacancy's energy was 0.3 eV from the measured one on average and up to 1.1 eV off; no alloy or metallic compound was checked, and of magnetic compounds only two oxides, whose O vacancies were 0.3 and 0.9 eV too high."}, "notes": ["An element's sites are numbered in the order in which the structure lists them.", "The values leave out spin–orbit coupling."], "structure": {"cell": {"a": 3.027, "c": 4.275}, "sites": [["Ti", "1a", 0, 0, 0], ["W", "1d", 0.5, 0.5, 0.5], ["N", "1b", 0, 0, 0.5], ["N", "1c", 0.5, 0.5, 0]], "relaxed_in": "r²SCAN", "starting_structure": "an ordered model of a disordered alloy, made by putting other elements into a structure from the Materials Project or the Crystallography Open Database and relaxing it with the learned potential PET-OMat"}, "values": {"formation_energy_with_its_atom_put_in_its_element_eV": null, "element_as": null, "change_of_net_moment_muB": null}, "ground_state": {"method": "r²SCAN", "program": "dft", "energy_above_hull_meV_per_atom": 317, "magnetic_order": "none"}, "notes_on_the_results": {"notes": ["Its energy isn't settled. The crystal itself has a lower form, into which the defect lets it relax. With the atom put back, the supercell of 72 atoms relaxes to 59 meV per atom under the crystal, or 4.24 eV in all. There W has moved furthest, by 0.34 Å, and to within 0.1 Å the space group is P-1. In a supercell of 72 atoms that repeats every 9.6 Å, the calculation gave −1.18 eV for the vacancy on N1, against N₂ molecules. The vacancy is set against the supercell relaxed without it, which lies 4.24 eV under the undistorted crystal. A lone vacancy's energy in this crystal may be very different, so nothing here counts as a value. A learned potential (PET-OMat) finds the crystal itself ready to distort, as DFT does, so DFT started from the undistorted crystal. Other minima weren't looked for, and one may be lower."]}, "run_times": {"this_property": ["The learned potential PET-OMat, relaxations of a supercell with a vacancy (71 atoms, 2 defect positions): 32 s on 16 vCPUs (Intel Xeon).", "r²SCAN relaxation in a fixed cell, 2 runs (71 atoms, 3×3×3 k-mesh, 13 steps): 72 to 74 s each on 16 vCPUs (AMD EPYC).", "r²SCAN relaxation in a fixed cell (72 atoms, 3×3×3 k-mesh, 8 steps): 5 s on one H100 GPU.", "r²SCAN single point, 5 runs: from 35 s (4 atoms, 3,888 k-points) to 2.6 min (71 atoms, 6×6×6 k-mesh) on 16 vCPUs, summing to 8.4 min.", "r²SCAN single point, 2 runs: 16 s (4 atoms, 486 k-points) and 4.5 min (71 atoms, 3×3×3 k-mesh, spin-polarised) on 4 vCPUs (Intel Xeon).", "r²SCAN single point (71 atoms, 3×3×3 k-mesh, spin-polarised): 4 s on one H100 GPU.", "Together these used 3.4 vCPU-hours and 9 s of an H100.", "Its runs, timed or not, include those on the perfect crystal, but not any shared ones behind its element's energy."]}}